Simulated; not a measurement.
{"material": "amorphous Sb₄₀Ga₂₄Te₂₆Se₁₀", "family": "selector and phase-change alloys", "design": {"base": "Sb", "second": "Se", "second_percent": 10, "third": "Te", "third_percent": 26, "fourth": "Ga", "fourth_percent": 24}, "nominal_atomic_percent": {"Ga": 24.0, "Sb": 40.0, "Se": 10.0, "Te": 26.0}, "method": "One cell of this glass, which learned potentials quenched from the melt and DFT then relaxed. One cell's values scatter about the glass's. The melts were cooled under a load, which was chosen to bring six trial glasses near their measured densities. So fast a quench leaves more disorder than a real glass has, and the composition may really crystallise or unmix. VASP then calculated the cells in r²SCAN+rVV10 at one k-point, without spin. A cell counts as relaxed if no force is over 0.15 eV/Å. A learned potential proposes how the ions follow a strain or a field, and directions in which it slides are pinned. That can leave one cell's modulus a fifth too high. The moduli are Voigt's averages, an upper bound. Neighbours are counted within 0.4 Å of the sum of their covalent radii but not across four-membered rings, and their means are over the atoms. The mean bond length averages each kind of bond's median. The formation energy is from the elements' crystals and molecules, whose runs had their own cutoff and k-meshes, with no correction. The electrons' responses are plain r²SCAN's. The spectrum is of independent electrons on a finer mesh, with the empty bands raised by HSE06's shift. Tauc's line is fitted where α is 100,000 to 400,000 per cm. The index is at 1550 nm, from that spectrum alone. The index leaves out the defects' absorption, below the Tauc gap or under 0.25 eV in r²SCAN. A nearly gapless cell's index can be a fifth from the others'.", "check_against_measurements": {"summary": "Against measurements on chalcogenide films and glasses, this method's mean error, and its root-mean-square error in a change, were: density 3% low and 4% (32 cases, and 1 with no value); Young's modulus 14% low and 20% (32 cases); index 7% high and 11% (18 cases); dielectric constant κ 4% high and 24% (8 cases, and 2 with no value); Tauc gap 22% low and 29% (27 cases). Over amorphous materials of all sorts, they were 1% high and 2% for 50 bond lengths, and 1% high and 13% for 53 coordination numbers. Between like materials the Tauc gap did no better than predicting no change. There were too few cases to judge dielectric constant κ. No formation energy or thermal conductivity was compared.", "properties": {"density": {"bar": "met", "least_change_taken_as_resolved": "10%"}, "Young's modulus": {"bar": "missed, with an error in a change of 20%, against a bar of 13% and 44% for predicting no change", "least_change_taken_as_resolved": "22%"}, "refractive index": {"bar": "missed, with an error in a change of 11%, against a bar of 3.5% and 22% for predicting no change", "least_change_taken_as_resolved": "13%"}, "mean bond length": {"bar": "missed, with an error in a change of 2.7% among films, against a bar of 2% and 22% for predicting no change", "least_change_taken_as_resolved": "4%"}, "mean coordination number": {"bar": "missed, with an error in a change of 13% (15% among films), against a bar of 10% and 69% for predicting no change", "least_change_taken_as_resolved": "17%"}}, "failed": {"Tauc gap, between like materials": "an error in a change of 29%, against a bar of 9% and 24% for predicting no change"}}, "atoms_in_the_cell": {"Ga": 24, "Sb": 40, "Se": 10, "Te": 26}, "density_g_per_cm3": 5.657, "youngs_modulus_gpa": 34.668, "mean_coordination": 3.12, "mean_bond_length_angstrom": 2.727, "formation_energy_ev_per_atom": -0.143, "bulk_modulus_gpa": 23.202, "shear_modulus_gpa": 13.857, "failures": [], "structure_from_the_learned_potential": {"cubic_cell_side_angstrom": 14.489, "positions_angstrom": {"Ga": [[2.519, 6.557, 2.22], [4.735, 10.144, 12.313], [9.32, 8.333, 3.667], [7.84, 8.352, 11.384], [5.395, 8.662, 8.111], [7.85, 12.456, 4.292], [1.716, 11.688, 0.66], [7.032, 1.172, 7.434], [2.76, 5.993, 10.103], [3.722, 14.039, 12.456], [12.996, 0.577, 3.864], [10.598, 2.883, 6.653], [14.161, 14.015, 11.295], [7.074, 9.467, 0.573], [8.359, 0.078, 13.642], [11.55, 6.618, 5.702], [1.26, 6.297, 0.173], [13.973, 4.428, 3.16], [2.062, 10.892, 9.657], [10.843, 0.561, 7.322], [1.641, 1.394, 4.254], [1.185, 8.656, 12.336], [9.09, 9.317, 6.873], [9.957, 2.635, 4.258]], "Sb": [[10.722, 2.744, 10.454], [13.502, 5.763, 11.157], [12.633, 11.602, 2.427], [12.146, 5.273, 13.674], [13.805, 14.479, 13.917], [5.754, 2.246, 0.233], [3.171, 2.503, 2.312], [14.43, 13.514, 7.705], [4.605, 5.217, 6.65], [8.124, 5.374, 1.417], [7.18, 0.894, 11.292], [3.742, 12.996, 6.704], [4.939, 2.132, 6.127], [13.439, 8.823, 2.901], [1.334, 7.134, 8.196], [5.408, 1.1, 3.496], [3.47, 8.014, 6.462], [2.356, 1.015, 6.798], [5.643, 11.607, 1.22], [5.444, 5.076, 0.36], [10.957, 5.596, 9.849], [8.599, 12.158, 8.833], [8.667, 10.909, 11.424], [10.066, 12.082, 1.111], [6.256, 13.783, 9.127], [11.817, 2.474, 13.042], [5.759, 10.883, 4.062], [11.024, 7.509, 1.823], [1.825, 4.54, 6.949], [4.671, 2.002, 12.069], [8.147, 3.611, 11.246], [14.363, 3.041, 11.674], [11.324, 9.972, 11.101], [4.411, 4.956, 3.037], [3.791, 12.896, 3.876], [7.601, 13.619, 1.699], [5.075, 4.838, 9.521], [12.641, 12.334, 9.894], [1.73, 10.794, 3.125], [10.445, 14.146, 9.789]], "Se": [[6.016, 8.289, 13.144], [0.526, 14.03, 3.127], [4.077, 9.583, 10.05], [0.236, 9.509, 10.314], [2.512, 10.532, 13.13], [13.704, 1.402, 9.748], [2.591, 6.677, 12.497], [6.907, 10.295, 7.156], [14.003, 2.612, 4.8], [9.114, 7.074, 5.795]], "Te": [[5.826, 12.458, 12.506], [7.564, 3.618, 3.616], [2.364, 3.355, 9.554], [13.662, 11.573, 14.248], [12.356, 4.751, 7.38], [11.014, 8.765, 8.605], [6.938, 7.774, 2.676], [8.275, 3.449, 7.913], [12.314, 13.362, 5.859], [9.427, 6.537, 12.571], [8.648, 0.155, 5.586], [3.603, 8.927, 2.27], [2.173, 13.457, 10.361], [9.672, 9.567, 14.434], [11.006, 1.132, 2.334], [0.879, 6.305, 4.26], [7.12, 7.027, 9.214], [10.729, 13.436, 13.184], [0.039, 3.898, 0.617], [12.875, 8.865, 5.686], [11.442, 5.128, 3.477], [2.285, 14.212, 0.144], [13.877, 8.143, 14.131], [1.523, 11.142, 6.995], [9.898, 10.771, 4.647], [8.609, 2.74, 14.067]]}}, "structure_relaxed_by_dft": {"cubic_cell_side_angstrom": 14.622, "positions_angstrom": {"Ga": [[2.516, 6.627, 2.328], [4.796, 10.226, 12.445], [9.41, 8.471, 3.643], [7.92, 8.377, 11.469], [5.47, 8.769, 8.243], [7.823, 12.671, 4.304], [1.745, 11.714, 0.689], [7.004, 1.181, 7.453], [2.726, 6.133, 10.203], [3.846, 14.113, 12.511], [13.159, 0.672, 3.919], [10.671, 2.989, 6.769], [14.497, 14.117, 11.388], [7.249, 9.525, 0.471], [8.408, 0.079, 13.746], [11.571, 6.759, 5.775], [1.267, 6.385, 0.252], [14.039, 4.533, 3.268], [2.127, 10.874, 9.821], [11.044, 0.651, 7.461], [1.657, 1.425, 4.283], [1.21, 8.718, 12.54], [9.024, 9.511, 6.804], [9.934, 2.465, 4.421]], "Sb": [[10.924, 2.806, 10.509], [13.755, 5.661, 11.309], [12.648, 11.818, 2.418], [12.318, 5.214, 13.833], [14.326, 0.039, 14.051], [5.83, 2.226, 0.167], [3.214, 2.522, 2.352], [14.479, 13.377, 7.861], [4.674, 5.314, 6.801], [8.153, 5.29, 1.377], [7.213, 0.921, 11.349], [3.669, 12.953, 6.72], [4.894, 2.191, 6.179], [13.522, 8.985, 2.93], [1.316, 7.207, 8.187], [5.525, 1.202, 3.53], [3.542, 8.119, 6.572], [2.4, 0.942, 6.82], [5.81, 11.687, 1.144], [5.478, 5.064, 0.369], [11.135, 5.716, 10.126], [8.727, 12.321, 8.869], [8.75, 10.962, 11.438], [10.11, 12.16, 1.072], [6.358, 13.909, 9.194], [11.889, 2.454, 13.166], [5.821, 10.994, 3.991], [11.195, 7.589, 1.888], [1.874, 4.576, 7.03], [4.679, 2.009, 12.125], [8.237, 3.581, 10.961], [14.515, 2.932, 11.861], [11.416, 9.99, 11.028], [4.442, 5.002, 3.059], [3.764, 12.946, 3.879], [7.678, 13.775, 1.686], [5.109, 5.056, 9.668], [12.763, 12.463, 10.104], [1.748, 10.911, 3.19], [10.589, 14.293, 9.904]], "Se": [[6.09, 8.356, 13.241], [0.505, 14.238, 3.096], [4.107, 9.522, 10.228], [0.249, 9.592, 10.534], [2.558, 10.616, 13.279], [13.982, 1.341, 9.859], [2.588, 6.719, 12.658], [6.851, 10.445, 7.212], [14.173, 2.693, 4.886], [9.116, 7.224, 5.774]], "Te": [[5.945, 12.526, 12.594], [7.58, 3.565, 3.723], [2.296, 3.485, 9.702], [13.797, 11.826, 14.408], [12.376, 4.921, 7.509], [10.887, 8.856, 8.55], [7.071, 7.845, 2.57], [8.232, 3.535, 7.916], [12.428, 13.544, 5.92], [9.498, 6.697, 12.839], [8.757, 0.138, 5.722], [3.633, 9.019, 2.348], [2.348, 13.482, 10.375], [9.834, 9.607, 14.478], [11.123, 1.191, 2.434], [0.812, 6.481, 4.309], [7.22, 7.074, 9.257], [10.728, 13.527, 13.273], [0.002, 3.965, 0.716], [12.851, 9.037, 5.689], [11.49, 5.202, 3.566], [2.487, 14.223, 0.151], [14.022, 8.208, 14.311], [1.552, 11.026, 7.148], [9.874, 10.947, 4.609], [8.596, 2.772, 14.078]]}}, "run_times": ["melt and quench on a learned NEP in LAMMPS, and an anneal on PET-MAD-S 1.6, 6 runs (100 atoms): 710 to 932 s each on 4 vCPUs (AMD EPYC, Intel Xeon).", "r²SCAN+rVV10 relaxation in VASP, 6 runs (100 atoms): 449 to 1,114 s each on 16 vCPUs (AMD EPYC, Intel Xeon).", "r²SCAN response to a field in VASP, 3 runs (100 atoms): 1,401 to 3,327 s each on 16 vCPUs (AMD EPYC, Intel Xeon).", "r²SCAN+rVV10 force constants in VASP, 3 runs (100 atoms): 437 to 841 s each on 16 vCPUs (AMD EPYC, Intel Xeon).", "r²SCAN+rVV10 elastic constants in VASP, 6 runs (100 atoms): 735 to 1,128 s each on 16 vCPUs (AMD EPYC, Intel Xeon).", "HSE06 levels in VASP, 4 runs (100 atoms): 144 to 296 s each on 16 vCPUs (AMD EPYC, Intel Xeon).", "r²SCAN optical spectrum in VASP, 4 runs (100 atoms): 502 to 745 s each on 16 vCPUs (AMD EPYC).", "r²SCAN response to a field in VASP, with no result: 6,559 s on 16 vCPUs (AMD EPYC)."]}